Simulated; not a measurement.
{"series": "Al(C2H5)(CH3)*, on the clean faces of conductors", "what_changes": "the face", "about": "These values are gathered from the members' own records, and the series may have further members that aren't given here. A pair of members is compared in the methods that have both. The methods disagree on it if two put it in opposite orders, each by more than any stated margin, and it's otherwise too close to tell if one is within that margin. Signs are counted likewise. A percentage is null where the mean size is within the margin. Agreement between methods doesn't show that they're right.", "quantities": [{"quantity": "the energy of Al(solid) + 3 CH4(g) → Al(C2H5)(CH3)* + 2 H2(g), in eV", "methods_and_checks": ["Plane-wave PAW DFT. rev-vdW-DF2 made the structures and vibrations, from starts that learned potentials proposed, and r²SCAN+rVV10, optB88-vdW and RPBE are single points on those structures. optB88-vdW is close kin to rev-vdW-DF2, so their agreement shows little, and RPBE has no dispersion, so it binds large fragments too weakly. A star marks what is adsorbed. Each fragment is alone in its cell on a clean face, where a film that grows is crowded and rough. Energies are electronic, with no zero-point energy unless they say so. Against 9 binding energies of H, O and small molecules on Ru, Rh and Ir, derived from measurements, the mean absolute error was 0.33 eV (29% of the mean size) in rev-vdW-DF2, 0.49 (43%) in r²SCAN+rVV10, 0.33 (29%) in optB88-vdW and 0.29 (25%) in RPBE. In rev-vdW-DF2, all of them were too strong. RPBE's error is mostly that of NH₃ and two alkanes, which it binds too weakly or not at all. In rev-vdW-DF2, 7 differences between them of over 0.2 eV (0.61 on average) were 25% off, and 100% had the right sign. So rev-vdW-DF2 missed our pass mark (0.2 eV and 25%, with differences under 50% off and 85% right in sign). Trends between faces are barely tested. No measured case had a halogen, a precursor or a large ligand, or was on Mo or a compound. In all 26 whole reactions that were checked against tabulated enthalpies (of metal halides, carbonyls and RuO₄), all four methods put the way from the gaseous precursor to the film too far uphill, by a mean 1.6 to 1.9 eV a molecule (47% to 57% of the mean size). Their spread doesn't show this error, and how it's shared among the steps is unknown."], "members": [{"member": "Al₃Ta(110)", "rev-vdW-DF2": 1.4, "r²SCAN+rVV10": 1.56, "optB88-vdW": 1.26, "RPBE": 2.24}, {"member": "Al₃Ti(110)", "note": "In DFT 3 of its 5 starts didn't stay whole, and the lowest of those became Al(CH3)* + C2H5*, so this minimum may be a high and short-lived one, whose energy is no guide to how strongly the face binds it.", "rev-vdW-DF2": 1.18, "r²SCAN+rVV10": 1.33, "optB88-vdW": 1.04, "RPBE": 2.0}, {"member": "D0₂₃-ZrAl₃(110)", "note": "In DFT 4 of its 5 starts didn't stay whole, and the lowest of those became Al(CH3)* + C2H5*, so this minimum may be a high and short-lived one, whose energy is no guide to how strongly the face binds it.", "rev-vdW-DF2": 1.29, "r²SCAN+rVV10": 1.48, "optB88-vdW": 1.16, "RPBE": 2.09}], "agreement": {"margin": 0.05, "all methods but RPBE": {"on_each_member's_sign": {"agree": 3, "disagree": 0}, "on_each_pair's_order": {"agree": 3, "disagree": 0}}, "all methods": {"on_each_member's_sign": {"agree": 3, "disagree": 0}, "on_each_pair's_order": {"agree": 3, "disagree": 0}}, "r²SCAN+rVV10 against rev-vdW-DF2": {"on_each_member's_sign": {"agree": 3, "disagree": 0}, "on_each_pair's_order": {"agree": 3, "disagree": 0}, "mean_difference": 0.167, "mean_absolute_difference_as_percent_of_the_mean_size": 12.9, "mean_absolute_difference_in_changes_between_members_as_percent_of_their_mean_size": 18.2}, "optB88-vdW against rev-vdW-DF2": {"on_each_member's_sign": {"agree": 3, "disagree": 0}, "on_each_pair's_order": {"agree": 3, "disagree": 0}, "mean_difference": -0.137, "mean_absolute_difference_as_percent_of_the_mean_size": 10.6, "mean_absolute_difference_in_changes_between_members_as_percent_of_their_mean_size": 4.5}, "RPBE against rev-vdW-DF2": {"on_each_member's_sign": {"agree": 3, "disagree": 0}, "on_each_pair's_order": {"agree": 3, "disagree": 0}, "mean_difference": 0.82, "mean_absolute_difference_as_percent_of_the_mean_size": 63.6, "mean_absolute_difference_in_changes_between_members_as_percent_of_their_mean_size": 18.2}}}]}